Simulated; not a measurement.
{"formula": "ScIrPdIn", "space_group": "F-43m", "property": "plasma frequency and Fermi velocity", "method": {"name": "r²SCAN", "program": "The DFT code and BoltzTraP2 26.3.1", "known_error": "In our tests on 28 metals, its plasma frequencies missed the measured ones by 13% in the median and were mostly too high, most of all in the magnets Fe and FeSn, at 1.7 and 2.6 times the measured."}, "notes": ["BoltzTraP2 interpolated the bands from 104 irreducible k-points. The sums over the Fermi surface are at 300 K, without spin–orbit coupling. The plasma frequency is Drude's, unscreened. All electrons are taken to have one mean free path λ, which isn't calculated. Correlations that make electrons heavier are left out."], "structure": {"cell": {"a": 6.479}, "sites": [["Sc", "4a", 0, 0, 0], ["Ir", "4c", 0.25, 0.25, 0.25], ["Pd", "4d", 0.75, 0.75, 0.75], ["In", "4b", 0.5, 0.5, 0.5]], "relaxed_in": "r²SCAN", "starting_structure": "a calculated one from the Alexandria database"}, "values": {"plasma_frequency_eV": 5.51, "rms_fermi_velocity_1e5_m_per_s": 6.52, "resistivity_times_mean_free_path_1e-16_ohm_m2": 10.7}, "ground_state": {"method": "r²SCAN", "program": "dft", "energy_above_hull_meV_per_atom": 51, "magnetic_order": "none"}, "notes_on_the_results": {"notes": ["On their own k-mesh, these sums have 0.47 states per eV and atom at the Fermi level."]}, "run_times": {"this_property": ["r²SCAN single point with band energies, 3 runs (4 atoms, 9×9×9 k-mesh): from 7 s (bands at 47 k-points) to 22 s (bands at 320 k-points) on 4 vCPUs (AMD EPYC), summing to 38 s.", "BoltzTraP2, band interpolation and Boltzmann transport, 2 runs (4 atoms, 3 bands): 12 s (47 irreducible k-points) and 12 s (104 irreducible k-points) on 4 vCPUs (AMD EPYC).", "Together these used 4.1 vCPU-minutes."]}}